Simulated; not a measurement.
{"formula": "BaGe2", "space_group": "I4_1/amd", "property": "relaxed structure and ground state", "method": {"name": "r²SCAN+rVV10", "program": "dft", "in_general": "The crystal is relaxed with density functional theory in a plane-wave PAW code, using r²SCAN+rVV10, with spin. That is r²SCAN, a meta-GGA functional, with the nonlocal rVV10 term for dispersion forces. DFT starts from a learned potential's guess (PET-MAD or PET-OMat) where that lies near the starting structure, and from the starting structure too where the guess goes far. A few collinear magnetic orders are tried wherever a moment survives, and the relaxation keeps the starting symmetry unless such an order lowers it. All this is at 0 K, for perfectly ordered crystals, without zero-point energy, spin–orbit coupling or a Hubbard U."}, "values": {"volume_Å3_per_atom": 27.68, "density_g_per_cm3": 5.65, "formation_energy_eV_per_atom": -0.61, "cohesive_energy_eV_per_atom": 4.06, "band_gap_eV": 0.0, "magnetic_order": "none"}, "structure": {"origin_choice": 2, "cell": {"a": 4.761, "c": 14.657}, "sites": [["Ba", "4a", 0, 0.75, 0.125], ["Ge", "8e", 0, 0.25, 0.2919]], "relaxed_in": "r²SCAN+rVV10", "starting_structure": "a measured one from the Crystallography Open Database", "before_relaxation": {"space_group": "I4_1/amd", "origin_choice": 2, "cell": {"a": 4.769, "c": 14.737}, "sites": [["Ba", "4a", 0, 0.75, 0.125], ["Ge", "8e", 0, 0.25, 0.2918]]}}, "measured": ["Measured at an unlisted temperature: a = 4.769 Å and c = 14.737 Å (Zeitschrift für Naturforschung B 35, 397, 1980; COD 7221343). That crystal was made under high pressure. The relaxed volume is 0.9% smaller. In the measured cell, the relaxed fractional coordinates put every atom within 0.01 Å of its measured place."], "notes_on_the_results": {"notes": ["Relaxed BaGe₂: space group I4_1/amd, 6 atoms in the primitive cell, 27.68 Å³ per atom, 5.65 g/cm³", "Neighbours: Ba has 12 Ge (4 at 3.41 and 8 at 3.58 Å). Ge has 3 Ge (1 at 2.44 and 2 at 2.68 Å) and 6 Ba (2 at 3.41 and 4 at 3.58 Å).", "Formation energy: −0.610 eV per atom, from bcc Ba (space group Im-3m) and Ge (space group Fd-3m).", "Magnetism: no moments survive from a start with parallel spins.", "Band gap (r²SCAN+rVV10): none, so it is a metal. The density of states at the Fermi level, averaged over about 0.1 eV, is 0.36 per eV per atom."]}, "run_times": {"this_calculation": ["r²SCAN+rVV10 single point, 4 runs (6 atoms): from 5 s (243 k-points, light settings) to 10 s (512 k-points) on 4 vCPUs (AMD EPYC), summing to 29 s.", "r²SCAN+rVV10 relaxation (6 atoms, 243 k-points, 5 steps): 12 s on 4 vCPUs (AMD EPYC).", "r²SCAN+rVV10 single point with band energies (6 atoms, 256 k-points, bands at 128 k-points): 14 s on 4 vCPUs (AMD EPYC).", "Together these used 3.7 vCPU-minutes."]}}